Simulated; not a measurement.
{"formula": "Ca3MoN4", "space_group": "Pmn2_1", "property": "infrared spectrum", "method": {"name": "r²SCAN, from the harmonic vibrations at Γ and the Born charges", "program": "dft", "known_error": "In our tests of r²SCAN on 200 measured infrared and Raman lines of 41 crystals, half of the frequencies were within 1.6% and nine in ten within 7%, soft ones worst, but no intensity was compared with a measurement."}, "notes": ["By symmetry, the optical modes are 10A2, seen in Raman spectra alone; and 13A1 + 9B1 + 13B2, seen in both Raman and infrared spectra.", "Only a few kinds of bond are examined in naming a mode's motion, so it may also stretch others.", "The lines are at their harmonic, transverse frequencies. Stability away from Γ wasn't calculated. Intensities are areas, averaged over directions and for a mole of the formula as it's written. A relative one has the largest as 100, and is null where symmetry forbids the line. Brackets give the direction of the field that is absorbed. Only the main shares of the kinetic energy are given.", "The remaining notes are on the crystal's structure and ground state.", "The gap in r²SCAN is typically 20 to 30% too narrow, by our tests."], "structure": {"cell": {"a": 7.644, "b": 6.61, "c": 5.173}, "sites": [["Ca", "2a", 0, 0.1512, 0], ["Ca", "4b", 0.2436, 0.3276, 0.5], ["Mo", "2a", 0, 0.8241, 0.4552], ["N", "2a", 0, 0.1041, 0.5291], ["N", "2a", 0, 0.8205, 0.1031], ["N", "4b", 0.2113, 0.6876, 0.5335]], "relaxed_in": "r²SCAN", "starting_structure": "a calculated one from the Open Quantum Materials Database"}, "values": {"infrared_active_lines": 35, "strongest_line_cm-1": 639, "its_intensity_km_per_mol": 2288, "total_intensity_km_per_mol": 8327, "highest_polar_longitudinal_frequency_cm-1": 861, "lines": [{"frequency_cm-1": 93, "symmetry": "A2", "relative_intensity": null, "raman_active": true, "kinetic_energy": "Ca 51%, Mo 25%, N 24%"}, {"frequency_cm-1": 141, "symmetry": "A1 (∥ c)", "relative_intensity": 0, "raman_active": true, "kinetic_energy": "Mo 44%, Ca 37%, N 18%", "motion": "shifts MoN₄ groups"}, {"frequency_cm-1": 153, "symmetry": "A2", "relative_intensity": null, "raman_active": true, "kinetic_energy": "Ca 73%, N 16%"}, {"frequency_cm-1": 155, "symmetry": "B2 (∥ b)", "relative_intensity": 0, "raman_active": true, "kinetic_energy": "Mo 66%, N 26%", "motion": "shifts MoN₄ groups"}, {"frequency_cm-1": 158, "symmetry": "B1 (∥ a)", "relative_intensity": 0, "raman_active": true, "kinetic_energy": "Ca 81%, N 18%"}, {"frequency_cm-1": 171, "symmetry": "B2 (∥ b)", "relative_intensity": 0, "raman_active": true, "kinetic_energy": "Ca 95%"}, {"frequency_cm-1": 177, "symmetry": "A1 (∥ c)", "relative_intensity": 0, "raman_active": true, "kinetic_energy": "Ca 61%, N 22%, Mo 16%"}, {"frequency_cm-1": 188, "symmetry": "A2", "relative_intensity": null, "raman_active": true, "kinetic_energy": "Ca 82%"}, {"frequency_cm-1": 205, "symmetry": "A1 (∥ c)", "relative_intensity": 21, "raman_active": true, "kinetic_energy": "Ca 60%, Mo 28%"}, {"frequency_cm-1": 206, "symmetry": "A2", "relative_intensity": null, "raman_active": true, "kinetic_energy": "Ca 69%, Mo 16%, N 16%"}, {"frequency_cm-1": 220, "symmetry": "B1 (∥ a)", "relative_intensity": 2, "raman_active": true, "kinetic_energy": "Ca 89%"}, {"frequency_cm-1": 224, "symmetry": "B1 (∥ a)", "relative_intensity": 4, "raman_active": true, "kinetic_energy": "Ca 96%"}, {"frequency_cm-1": 231, "symmetry": "A1 (∥ c)", "relative_intensity": 0, "raman_active": true, "kinetic_energy": "Ca 95%"}, {"frequency_cm-1": 236, "symmetry": "B2 (∥ b)", "relative_intensity": 0, "raman_active": true, "kinetic_energy": "Ca 71%, N 29%"}, {"frequency_cm-1": 245, "symmetry": "B2 (∥ b)", "relative_intensity": 0, "raman_active": true, "kinetic_energy": "Ca 90%"}, {"frequency_cm-1": 251, "symmetry": "B1 (∥ a)", "relative_intensity": 11, "raman_active": true, "kinetic_energy": "Ca 48%, N 31%, Mo 21%"}, {"frequency_cm-1": 263, "symmetry": "A2", "relative_intensity": null, "raman_active": true, "kinetic_energy": "Ca 83%"}, {"frequency_cm-1": 269, "symmetry": "B2 (∥ b)", "relative_intensity": 15, "raman_active": true, "kinetic_energy": "Ca 51%, Mo 28%, N 20%"}, {"frequency_cm-1": 283, "symmetry": "A1 (∥ c)", "relative_intensity": 1, "raman_active": true, "kinetic_energy": "Ca 78%"}, {"frequency_cm-1": 301, "symmetry": "A1 (∥ c)", "relative_intensity": 12, "raman_active": true, "kinetic_energy": "Ca 90%"}, {"frequency_cm-1": 305, "symmetry": "B2 (∥ b)", "relative_intensity": 0, "raman_active": true, "kinetic_energy": "Ca 83%"}, {"frequency_cm-1": 314, "symmetry": "A2", "relative_intensity": null, "raman_active": true, "kinetic_energy": "N 78%", "motion": "turns MoN₄ groups"}, {"frequency_cm-1": 326, "symmetry": "B2 (∥ b)", "relative_intensity": 0, "raman_active": true, "kinetic_energy": "N 53%, Ca 38%"}, {"frequency_cm-1": 337, "symmetry": "A1 (∥ c)", "relative_intensity": 0, "raman_active": true, "kinetic_energy": "N 79%, Ca 16%"}, {"frequency_cm-1": 347, "symmetry": "B1 (∥ a)", "relative_intensity": 0, "raman_active": true, "kinetic_energy": "N 68%, Ca 21%"}, {"frequency_cm-1": 350, "symmetry": "A2", "relative_intensity": null, "raman_active": true, "kinetic_energy": "N 81%, Ca 19%", "motion": "turns MoN₄ groups"}, {"frequency_cm-1": 363, "symmetry": "B1 (∥ a)", "relative_intensity": 1, "raman_active": true, "kinetic_energy": "N 93%", "motion": "turns MoN₄ groups"}, {"frequency_cm-1": 391, "symmetry": "A1 (∥ c)", "relative_intensity": 11, "raman_active": true, "kinetic_energy": "N 74%, Mo 21%", "motion": "bends MoN₄ groups"}, {"frequency_cm-1": 420, "symmetry": "A1 (∥ c)", "relative_intensity": 2, "raman_active": true, "kinetic_energy": "N 90%", "motion": "bends MoN₄ groups"}, {"frequency_cm-1": 424, "symmetry": "B2 (∥ b)", "relative_intensity": 0, "raman_active": true, "kinetic_energy": "N 78%, Mo 18%", "motion": "bends MoN₄ groups"}, {"frequency_cm-1": 432, "symmetry": "B1 (∥ a)", "relative_intensity": 3, "raman_active": true, "kinetic_energy": "N 90%", "motion": "bends MoN₄ groups"}, {"frequency_cm-1": 441, "symmetry": "A2", "relative_intensity": null, "raman_active": true, "kinetic_energy": "N 92%", "motion": "bends MoN₄ groups"}, {"frequency_cm-1": 444, "symmetry": "B2 (∥ b)", "relative_intensity": 19, "raman_active": true, "kinetic_energy": "N 88%", "motion": "bends MoN₄ groups"}, {"frequency_cm-1": 514, "symmetry": "B2 (∥ b)", "relative_intensity": 2, "raman_active": true, "kinetic_energy": "N 92%", "motion": "bends MoN₄ groups"}, {"frequency_cm-1": 524, "symmetry": "A1 (∥ c)", "relative_intensity": 0, "raman_active": true, "kinetic_energy": "N 92%", "motion": "bends MoN₄ groups"}, {"frequency_cm-1": 542, "symmetry": "B1 (∥ a)", "relative_intensity": 9, "raman_active": true, "kinetic_energy": "N 92%", "motion": "bends MoN₄ groups"}, {"frequency_cm-1": 543, "symmetry": "A2", "relative_intensity": null, "raman_active": true, "kinetic_energy": "N 93%", "motion": "bends MoN₄ groups"}, {"frequency_cm-1": 639, "symmetry": "B1 (∥ a)", "relative_intensity": 100, "raman_active": true, "kinetic_energy": "N 81%, Mo 19%", "motion": "stretches Mo–N antisymmetrically"}, {"frequency_cm-1": 651, "symmetry": "A1 (∥ c)", "relative_intensity": 0, "raman_active": true, "kinetic_energy": "N 81%, Mo 19%", "motion": "stretches Mo–N antisymmetrically"}, {"frequency_cm-1": 699, "symmetry": "A1 (∥ c)", "relative_intensity": 69, "raman_active": true, "kinetic_energy": "N 87%", "motion": "stretches Mo–N antisymmetrically"}, {"frequency_cm-1": 705, "symmetry": "B2 (∥ b)", "relative_intensity": 72, "raman_active": true, "kinetic_energy": "N 84%, Mo 16%", "motion": "stretches Mo–N antisymmetrically"}, {"frequency_cm-1": 709, "symmetry": "A2", "relative_intensity": null, "raman_active": true, "kinetic_energy": "N 82%, Mo 17%", "motion": "stretches Mo–N antisymmetrically"}, {"frequency_cm-1": 726, "symmetry": "B2 (∥ b)", "relative_intensity": 0, "raman_active": true, "kinetic_energy": "N 88%", "motion": "stretches Mo–N antisymmetrically"}, {"frequency_cm-1": 850, "symmetry": "A1 (∥ c)", "relative_intensity": 4, "raman_active": true, "kinetic_energy": "N 99%", "motion": "stretches Mo–N symmetrically"}, {"frequency_cm-1": 852, "symmetry": "B2 (∥ b)", "relative_intensity": 0, "raman_active": true, "kinetic_energy": "N 98%", "motion": "stretches Mo–N symmetrically"}]}, "ground_state": {"method": "r²SCAN", "program": "dft", "energy_above_hull_meV_per_atom": 0, "magnetic_order": "none"}, "notes_on_the_results": {"notes": ["The Born charges, as means over directions and each element's atoms, are 2.28 for Ca, 3.43 for Mo and −2.57 for N. A line's dipole needn't follow from the mean Born charges, since their principal values run from 1.75 to 2.64 for Ca and from −4.41 to −1.33 for N."]}, "run_times": {"this_property": ["r²SCAN DFPT Γ-point phonons, permittivity and Born charges with their ground state (16 atoms, 60 k-points, further k-points of its own for the field's response): 42 s on 16 vCPUs (AMD EPYC)."]}}